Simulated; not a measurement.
{"formula": "InP", "space_group": "F-43m", "property": "the electronic permittivity and Born charges in a chosen functional, on the same structure", "method": {"name": "the electrons' response, starting from the crystal as relaxed in r²SCAN+rVV10", "program": "our DFT code", "settings": {"functional": "pbesol"}, "run_in": "PBEsol", "as_run": ["Our DFT code calculated the response to a field by perturbation theory in PBEsol, on the structure from r²SCAN+rVV10."], "by_quantity": ["birefringence: PBEsol, on the structure from r²SCAN+rVV10, of the electrons alone, at long wavelengths; in size", "electronic permittivity: PBEsol, on the structure from r²SCAN+rVV10", "refractive index: PBEsol, on the structure from r²SCAN+rVV10, of the electrons alone, at long wavelengths"], "in_general": "Perturbation theory in the chosen functional, with no U, gives the electrons' response to a uniform field, with local fields and exchange and correlation. The structure and magnetic order stay the ground state's, so a difference between functionals is the electrons' alone. Against about 20 crystals' measurements, the mean permittivity in PBEsol was typically 10% high, in r²SCAN 4% high and in HSE06 2% off, more at narrow gaps. Our DFT code, or in a repeat VASP, gives the permittivity and the Born charges, and our own scripts impose the crystal's symmetry and the charges' sum rule, and take square roots for the indices."}, "notes": ["Our DFT code calculated the response to a field by perturbation theory in PBEsol, on the structure from r²SCAN+rVV10."], "values": {"electronic_permittivity_in_PBEsol": 11.64, "refractive_index_in_PBEsol": 3.412, "birefringence_in_PBEsol": 0}, "structure": {"cell": {"a": 5.886}, "sites": [["In", "4a", 0, 0, 0], ["P", "4c", 0.25, 0.25, 0.25]], "relaxed_in": "r²SCAN+rVV10", "starting_structure": "a measured one from the Crystallography Open Database"}, "notes_on_the_results": {"notes": ["Electronic permittivity ε∞, with the ions held: 11.64. Well below the gap and above the vibrations, the mean gives a refractive index of 3.412.", "Born charges in e, as means over directions: In +2.52, P −2.52."]}, "run_times": {"this_calculation": ["Our DFT code, PBEsol single point (2 atoms, 432 k-points): 1 s on 4 vCPUs (Intel Xeon).", "Our DFT code, PBEsol DFPT permittivity and Born charges with their ground state (2 atoms, 432 k-points, 4,704-point non-uniform k-mesh for the field's response in a reduced basis): 2.4 min on 4 vCPUs (Intel Xeon).", "Together these used 9.6 vCPU-minutes."]}}